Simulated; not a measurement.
{"film": "amorphous MgAl₂O₄", "guest": "Mo", "method": "Plane-wave PAW DFT in our DFT code, at Γ, in fixed periodic cells with one added atom of the guest. Many starts were proposed by a learned potential, and r²SCAN found every structure here, with a cutoff of 330 eV, coarse grids and a held total spin. Energies are single points at those structures, with a free spin and the program's search for lower electronic states, in r²SCAN, r²SCAN+rVV10 and PBEsol at 570 eV, and in HSE06 and DD-PBE0 at 510 eV. (The cutoffs are smooth, and the program's warnings quote their upper ends, 10% higher.) Another method may prefer another site, spin or path than r²SCAN's. DD-PBE0 is PBE0 with 1/ε∞ of exact exchange, here 0.36. A full shell with a wide gap was tested for a magnetic state only in r²SCAN. There is no spin–orbit coupling, and no thermal or zero-point term. A cell's highest filled and lowest empty Kohn–Sham levels are given where they lie at the guest, shifted for its images, which can put them outside the gap.", "cells": "The film is modelled by 6 periodic cells, with no surface, which were chosen from 8 for a low energy and a wide gap. First the learned potential PET-MAD-S 1.6 quenched them from the melt at a median rate of about 60 K/ps, with springs to keep hot anions from pairing. r²SCAN, in an earlier build of our DFT code, then aged each by keeping whichever of over 100 local disturbances lowered it, and r²SCAN+rVV10 relaxed it to zero stress. This record uses 2 of them.", "check_against_measurements": "We found no measured energy of solution or charge level to check these against. Ten ions' bonds in silica, two silicate glasses and As₂Se₃ were a mean of 3.7% from those in X-ray absorption, and mostly too long, which missed our mark of 3%. The measured ions have compensating charges nearby, which these lack, and six are in a glass of another composition.", "known_errors": "Cells scatter by a median 0.14 eV, and in 10 trials another seed's first search moved the stablest energy by a mean of 0.15 eV (each about 6% of a typical one), and at worst by 0.65 eV. In cells four times as large, 9 energies at charge +1 moved by a mean of 0.02 eV (about 1%), 16 at +2 by 0.10 eV (2%), and 10 at higher charges by 0.25 eV (5%), and at worst by 0.53 eV. About a tenth of charged sites have a potential that is centred away from the guest, and can be further off. VASP's r²SCAN, at the same structures, differed from 21 energies of solution by a mean of 0.04 eV (1.5%). A search twice as hard found a site over 0.1 eV lower for 16 of 81 charges, and ended that much higher for 3. Real films have rarer and deeper sites, and other defects, than a few small cells do, and their density may differ.", "film_alone": {"atoms_in_a_cell": {"Al": 30, "Mg": 15, "O": 60}, "density_g_per_cm3": 3.11, "r²SCAN_permittivity_at_Γ_as_a_median_of_three_cells": {"static": 8.49, "optical": 2.79}, "gap_at_Γ_eV": {"r²SCAN": 4.29, "r²SCAN+rVV10": 4.22, "PBEsol": 3.54, "HSE06": 5.33, "DD-PBE0": 7.17}}, "definitions": "An energy of solution is that of moving one atom from its own crystal (bcc Mo, relaxed in each semilocal method on a dense mesh), or from the vacuum, to the lowest site found in a cell. Any electrons go to or from the middle of that method's gap. A real contact sets another Fermi level, and each eV higher adds the charge × 1 eV, so a negative energy needn't mean that the metal dissolves. A charge is the whole cell's, and needn't be the guest's oxidation state. Its images are corrected by Kumagai and Oba's scheme. Charges from 0 to +4 were tried. A learned potential relaxed over 100 starts in a cell, in its voids and its bonds, and at each charge r²SCAN relaxed the lowest few and some others. In cell 1 r²SCAN also started from low sites found there for Co, Ir and W. In cell 2 r²SCAN also started from low sites found there for W, Ru and Zn. The guest replaces no atom, so a slow reaction with the film could end lower. A charge has values only if r²SCAN leaves no loose electron, hole or spin in the film in at least half of the cells, though the film's own bonds may take up or give a pair of electrons. A level under 0 or over the gap lies in a band. Two of the film's atoms count as bonded up to 0.33 Å over their covalent radii's sum, unless both are Si, Ge, B or P and they share two or more N, O or C neighbours. A bond is listed as broken or made only if their distance also changes by over 0.5 Å, and a metal's contacts with metals, Si or Ge aren't listed.", "stablest_charge_at_mid-gap": {"r²SCAN": "+3", "r²SCAN+rVV10": "+3", "PBEsol": "+3", "HSE06": "+3", "DD-PBE0": "+3"}, "its_mean_energy_of_solution_eV": {"from_its_crystal": {"r²SCAN": 2.68, "r²SCAN+rVV10": 2.46, "PBEsol": 2.62}, "from_the_free_atom": {"r²SCAN": -2.94, "r²SCAN+rVV10": -3.53, "PBEsol": -4.5, "HSE06": -3.63, "DD-PBE0": -4.08}}, "references'_moments_μB": {"the_free_atom": 6.0}, "mean_charge_levels_over_the_valence_edge_eV": {"r²SCAN": {"+4/+3": 1.15, "+3/+2": 2.64, "+2/+1": 2.78, "+1/0": 3.41}, "r²SCAN+rVV10": {"+4/+3": 1.14, "+3/+2": 2.65, "+2/+1": 2.76, "+1/0": 3.4}, "PBEsol": {"+4/+3": 1.01, "+3/+1": 2.56, "+1/0": 2.58}, "HSE06": {"+4/+3": 1.89, "+3/+2": 3.44, "+2/+1": 3.71, "+1/0": 4.22}, "DD-PBE0": {"+4/+3": 2.89, "+3/+2": 4.44, "+2/+1": 4.9, "+1/0": 5.48}}, "methods_agree_on": {"the_stablest_charge": true, "the_sign_from_its_crystal": true, "the_sign_from_the_free_atom": true}, "by_charge": {"0": {"mean_from_its_crystal_eV": {"r²SCAN": 5.07, "r²SCAN+rVV10": 4.95, "PBEsol": 5.02}, "mean_from_the_free_atom_eV": {"r²SCAN": -0.54, "r²SCAN+rVV10": -1.03, "PBEsol": -2.1, "HSE06": -0.25, "DD-PBE0": -0.02}, "r²SCAN_lowest_sites": {"cell 1": {"from_its_crystal_eV": 5.24, "film's_bonds_changed": {"broken": {"Al–O": 4, "Mg–O": 7}, "made": {"Al–O": 6, "Mg–O": 10}}, "neighbours_Å": "O 2.08, O 2.10, O 2.14, O 2.43, Al 2.63", "guest's_Bader_charge_e": 0.09, "cell's_moment_μB": 2.0, "guest's_Hirshfeld_moment_μB": 1.64, "highest_filled_level": {"over_the_film's_valence_edge_eV": 3.0, "share_on_the_guest": 0.5}, "atoms_within_3.6_Å_of_the_guest_xyz": "O 1.79 -0.88 0.59; O -1.50 1.44 0.28; O -1.34 -0.56 -1.57; O -0.29 0.39 2.38; Al 1.10 1.40 -1.93; Al -0.28 2.72 0.18; Al 2.16 -1.12 -1.31; O -0.36 -2.79 0.17; Mg -2.15 -1.85 -0.30; Al -1.94 0.87 1.94; Al 1.30 -2.64 0.84; O -2.83 -0.63 1.25; O -0.18 2.77 -1.64; Al -0.50 -0.83 -3.10; O 2.84 0.72 -1.44; Mg 3.11 0.72 0.70; O 0.83 3.09 1.52; O 0.07 0.91 -3.45; Mg 1.05 1.71 2.95; O 1.17 -1.54 -3.02"}, "cell 2": {"from_its_crystal_eV": 4.9, "film's_bonds_changed": {"broken": {"Mg–O": 1}, "made": {"Mg–O": 2}}, "neighbours_Å": "O 2.06, O 2.10, O 2.16, O 2.33, Al 2.51", "guest's_Bader_charge_e": 0.08, "cell's_moment_μB": 2.0, "guest's_Hirshfeld_moment_μB": 1.68, "highest_filled_level": {"over_the_film's_valence_edge_eV": 3.11, "share_on_the_guest": 0.59}, "atoms_within_3.6_Å_of_the_guest_xyz": "O -1.62 0.60 1.13; O -0.96 0.36 -1.84; O 1.14 -1.02 -1.52; O 0.92 0.85 1.96; Al 0.82 -2.37 -0.13; Al -0.51 1.89 1.72; Al -0.68 -1.45 -2.23; Mg 2.35 0.58 -1.55; Al 0.73 -0.73 2.76; Mg -2.86 0.35 -1.37; Al -0.17 1.49 -2.93; O -0.56 3.22 0.68; O -0.98 -1.43 2.88; O -0.43 -3.04 -1.37; O -2.56 -2.25 0.60; O 3.52 0.13 0.15; Mg 2.90 1.14 1.70; Al -2.18 0.06 2.80; Al -1.37 -2.77 1.75; O 2.34 2.49 -1.11"}}}, "+1": {"mean_from_its_crystal_eV": {"r²SCAN": 3.81, "r²SCAN+rVV10": 3.66, "PBEsol": 4.21}, "mean_from_the_free_atom_eV": {"r²SCAN": -1.81, "r²SCAN+rVV10": -2.33, "PBEsol": -2.9, "HSE06": -1.81, "DD-PBE0": -1.91}, "r²SCAN_lowest_sites": {"cell 1": {"from_its_crystal_eV": 3.97, "charge_correction_in_that_eV": 0.21, "film's_bonds_changed": {"broken": {"Al–O": 4, "Mg–O": 6}, "made": {"Al–O": 6, "Mg–O": 10}}, "neighbours_Å": "O 2.07, O 2.08, O 2.09, O 2.34, Al 2.75, O 2.78", "guest's_Bader_charge_e": 0.73, "cell's_moment_μB": 3.0, "guest's_Hirshfeld_moment_μB": 2.31, "highest_filled_level": {"over_the_film's_valence_edge_eV": 2.16, "share_on_the_guest": 0.61}, "lowest_empty_level": {"over_the_film's_valence_edge_eV": 3.83, "share_on_the_guest": 0.54}, "atoms_within_3.6_Å_of_the_guest_xyz": "O -1.43 1.48 0.23; O 1.84 -0.86 0.44; O -1.23 -0.55 -1.60; O -0.23 0.40 2.29; Al 1.17 1.45 -2.03; O -0.25 -2.76 0.10; Mg -2.10 -1.82 -0.32; Al -1.90 0.90 1.90; Al -0.30 2.83 0.18; Al 2.34 -1.17 -1.36; Al 1.41 -2.62 0.81; O -2.79 -0.59 1.21; O 0.02 2.80 -1.56; O 2.82 0.66 -1.54; Al -0.47 -0.86 -3.15; Mg 3.18 0.71 0.67; O 0.94 3.01 1.39; O 1.26 -1.46 -2.95; Mg 1.12 1.71 2.92; O 0.12 0.91 -3.47"}, "cell 2": {"from_its_crystal_eV": 3.64, "charge_correction_in_that_eV": 0.24, "film's_bonds_changed": "none", "neighbours_Å": "O 2.22, O 2.29, O 2.44, O 2.75, Mg 3.08", "guest's_Bader_charge_e": 0.84, "cell's_moment_μB": 5.0, "guest's_Hirshfeld_moment_μB": 4.01, "highest_filled_level": {"over_the_film's_valence_edge_eV": 2.4, "share_on_the_guest": 0.57}, "atoms_within_3.6_Å_of_the_guest_xyz": "O 0.17 0.50 2.15; O -0.76 -0.01 -2.16; O 1.84 1.60 0.03; O -2.63 0.79 -0.11; Al -2.23 0.93 -1.81; Mg -2.83 -1.19 0.20; Mg 2.18 1.04 1.95; O 1.84 0.14 -2.51; Al -1.02 -0.58 2.98; O 0.40 -2.64 -1.82; Al -0.93 -1.78 -2.56; Al 2.69 1.26 -1.53; O -2.16 -1.60 2.02; O 1.07 -3.13 1.06; Al 1.21 3.26 0.03; O -2.32 -2.17 -1.42; Al -0.37 2.34 2.57; O 2.98 -1.86 -0.58; O -0.17 3.41 1.13"}}}, "+2": {"mean_from_its_crystal_eV": {"r²SCAN": 3.17, "r²SCAN+rVV10": 3.0, "PBEsol": 3.6}, "mean_from_the_free_atom_eV": {"r²SCAN": -2.45, "r²SCAN+rVV10": -2.98, "PBEsol": -3.52, "HSE06": -2.86, "DD-PBE0": -3.22}, "r²SCAN_lowest_sites": {"cell 1": {"from_its_crystal_eV": 3.4, "charge_correction_in_that_eV": 0.73, "film's_bonds_changed": {"broken": {"Al–O": 5, "Mg–O": 6}, "made": {"Al–O": 5, "Mg–O": 10}}, "neighbours_Å": "O 2.06, O 2.11, O 2.15, O 2.25", "guest's_Bader_charge_e": 1.32, "cell's_moment_μB": 4.0, "guest's_Hirshfeld_moment_μB": 3.06, "highest_filled_level": {"over_the_film's_valence_edge_eV": 1.67, "share_on_the_guest": 0.62}, "atoms_within_3.6_Å_of_the_guest_xyz": "O -1.41 1.51 0.10; O 1.87 -0.92 0.35; O -1.12 -0.53 -1.75; O -0.23 0.42 2.19; Al -1.91 0.92 1.77; Mg -2.05 -1.81 -0.52; O -0.18 -2.80 -0.10; Al -0.29 2.86 0.06; O 2.42 0.70 -1.49; O -2.74 -0.58 1.04; Al 2.39 -1.14 -1.47; Al 1.48 -2.67 0.65; Al 1.24 1.58 -2.41; O 0.16 2.74 -1.64; Mg 3.19 0.71 0.55; O 0.99 2.97 1.22; Al -0.42 -0.89 -3.32; Mg 1.16 1.72 2.78"}, "cell 2": {"from_its_crystal_eV": 2.93, "charge_correction_in_that_eV": 0.88, "film's_bonds_changed": "none", "neighbours_Å": "O 2.15, O 2.18, O 2.22, O 2.23", "guest's_Bader_charge_e": 1.37, "cell's_moment_μB": 4.0, "guest's_Hirshfeld_moment_μB": 3.34, "highest_filled_level": {"over_the_film's_valence_edge_eV": 0.71, "share_on_the_guest": 0.74}, "atoms_within_3.6_Å_of_the_guest_xyz": "O 0.30 0.13 2.12; O 1.89 1.09 0.03; O -0.60 -0.37 -2.11; O -2.21 0.31 -0.04; Al -2.10 0.52 -1.82; Mg 2.34 0.62 2.02; Al 1.37 2.84 0.05; O 1.99 -0.28 -2.48; Mg -2.74 -1.66 0.23; O 0.01 3.02 1.18; Al -0.83 -0.99 3.02; Al -0.21 1.98 2.64; Al 2.85 0.83 -1.53; O -1.87 -2.01 1.96; Al -2.72 1.78 0.92; O -1.91 1.43 2.40; Al -0.77 -2.17 -2.53; O 0.55 -3.03 -1.77; O 0.84 3.07 -1.60"}}}, "+3": {"mean_from_its_crystal_eV": {"r²SCAN": 2.68, "r²SCAN+rVV10": 2.46, "PBEsol": 2.62}, "mean_from_the_free_atom_eV": {"r²SCAN": -2.94, "r²SCAN+rVV10": -3.53, "PBEsol": -4.5, "HSE06": -3.63, "DD-PBE0": -4.08}, "r²SCAN_lowest_sites": {"cell 1": {"from_its_crystal_eV": 3.05, "charge_correction_in_that_eV": 1.77, "film's_bonds_changed": {"broken": {"Al–O": 1, "Mg–O": 6}, "made": {"Mg–O": 3}}, "neighbours_Å": "O 2.04, O 2.09, O 2.10, O 2.14, O 2.16, O 2.31", "guest's_Bader_charge_e": 1.86, "cell's_moment_μB": 3.0, "guest's_Hirshfeld_moment_μB": 2.39, "highest_filled_level": {"over_the_film's_valence_edge_eV": 0.94, "share_on_the_guest": 0.67}, "atoms_within_3.6_Å_of_the_guest_xyz": "O -0.78 -1.88 -0.13; O 1.12 1.57 -0.81; O 0.65 -0.66 -1.89; O 1.66 -1.20 0.63; O -1.83 0.93 -0.69; O -0.78 1.27 1.76; Al 0.66 -2.73 0.54; Al 2.12 1.95 0.62; Al -2.20 1.92 0.80; Al 1.47 1.03 -2.51; Al -0.22 -2.40 -1.96; Mg 2.43 -1.42 -1.30; Mg -1.08 1.78 -2.32; O 2.56 0.88 1.98; Al -3.13 -0.12 -1.50; O 1.30 -3.08 -1.16; O 0.31 -2.69 2.30; O 1.05 3.13 1.34"}, "cell 2": {"from_its_crystal_eV": 2.3, "charge_correction_in_that_eV": 1.27, "film's_bonds_changed": {"broken": {"Al–O": 2, "Mg–O": 12}, "made": {"Al–O": 5, "Mg–O": 11}}, "neighbours_Å": "O 2.07, O 2.08, O 2.10, O 2.10, O 2.12, O 2.14", "guest's_Bader_charge_e": 1.82, "cell's_moment_μB": 3.0, "guest's_Hirshfeld_moment_μB": 2.24, "highest_filled_level": {"over_the_film's_valence_edge_eV": 1.29, "share_on_the_guest": 0.62}, "atoms_within_3.6_Å_of_the_guest_xyz": "O 1.95 0.36 -0.58; O 0.00 1.25 1.67; O 0.89 -1.90 0.16; O -1.51 -0.88 1.17; O -0.08 1.88 -0.96; O -0.45 -0.50 -2.03; Mg -2.20 1.66 -0.89; Al 2.20 -1.62 -1.03; Al -2.65 -1.29 -0.07; Al -0.12 1.12 -2.76; Al 1.84 2.19 -1.14; Al 1.33 0.74 2.69; Al -0.84 -1.38 2.73; Al -1.54 2.04 2.14; O -2.08 -2.54 -1.10; O -3.30 -0.06 -1.18; Al 3.48 0.47 0.40; Al -1.30 -1.97 -2.66; O 0.57 -0.61 3.46; Al 0.48 -3.39 1.04"}}}, "+4": {"mean_from_its_crystal_eV": {"r²SCAN": 3.67, "r²SCAN+rVV10": 3.42, "PBEsol": 3.38}, "mean_from_the_free_atom_eV": {"r²SCAN": -1.95, "r²SCAN+rVV10": -2.56, "PBEsol": -3.74, "HSE06": -2.86, "DD-PBE0": -3.39}, "r²SCAN_lowest_sites": {"cell 1": {"from_its_crystal_eV": 3.44, "charge_correction_in_that_eV": 2.86, "film's_bonds_changed": {"broken": {"Al–O": 1, "Mg–O": 6}, "made": {"Al–O": 1, "Mg–O": 8}}, "neighbours_Å": "O 2.00, O 2.01, O 2.06, O 2.15, O 2.15, O 2.21, O 2.34", "guest's_Bader_charge_e": 2.27, "cell's_moment_μB": 2.0, "guest's_Hirshfeld_moment_μB": 1.6, "highest_filled_level": {"over_the_film's_valence_edge_eV": 0.01, "share_on_the_guest": 0.62}, "lowest_empty_level": {"over_the_film's_valence_edge_eV": 2.19, "share_on_the_guest": 0.71}, "atoms_within_3.6_Å_of_the_guest_xyz": "O 0.57 -0.28 -1.89; O 0.79 0.13 1.84; O -1.18 -1.17 1.21; O -1.23 1.76 0.13; O 1.31 -1.70 0.14; O -1.78 -0.59 -1.17; O 1.79 1.49 -0.23; Al 0.36 -1.67 2.25; Al 0.01 1.58 2.48; Al -2.50 1.15 -1.10; Mg 1.04 -2.25 -1.79; Al -0.90 -0.10 -2.94; Mg 2.19 0.84 -2.05; Al -2.96 -1.21 0.27; O -1.47 1.55 -2.55; O -3.43 0.55 0.40; O -1.74 1.18 2.81; O 0.63 3.03 1.67; Al 2.80 -1.91 1.02; Al 3.19 1.22 0.93; Al 1.45 3.24 0.11"}, "cell 2": {"from_its_crystal_eV": 3.9, "charge_correction_in_that_eV": 3.21, "film's_bonds_changed": {"broken": {"Mg–O": 4}, "made": {"Mg–O": 4}}, "neighbours_Å": "O 1.94, O 2.00, O 2.01, O 2.02, O 2.24, O 2.25", "guest's_Bader_charge_e": 2.33, "cell's_moment_μB": 2.0, "guest's_Hirshfeld_moment_μB": 1.59, "highest_filled_level": {"over_the_film's_valence_edge_eV": -0.06, "share_on_the_guest": 0.63}, "lowest_empty_level": {"over_the_film's_valence_edge_eV": 1.13, "share_on_the_guest": 0.64}, "atoms_within_3.6_Å_of_the_guest_xyz": "O 1.52 0.11 -1.19; O -1.68 -0.69 0.83; O 0.84 0.14 1.82; O -0.09 2.02 0.06; O -1.56 0.55 -1.50; O 0.18 -1.95 -1.10; Al 2.02 -1.71 -1.13; Al -1.43 2.37 -1.09; Al -3.01 0.24 0.09; Al -1.34 -1.85 2.11; O 0.14 -2.69 1.63; O -2.69 1.99 0.44; Mg -0.32 0.91 -3.31; Al 2.20 1.19 2.38; Al 0.65 3.25 1.04; Al 2.58 1.14 -2.11; O 3.34 -1.27 0.06"}}}}, "doubts": ["The cells are too small for a higher charge, which may be stabler.", "Some of these results are doubtful; see the notes after them."], "notes_on_the_results": {"doubts": ["At charge +1, the cells' sites rank quite differently in PBEsol than in r²SCAN, so the mean there is probably too high, and its levels unsure."]}, "run_times": ["the guest's starting places, by geometry alone, 2 runs: 10 s each on 4 vCPUs (Intel Xeon).", "relaxations with a learned potential, and not DFT, 20 runs (106 atoms): 7 to 25 s each on one shared H100.", "relaxations at each charge, in r²SCAN at the searches' cutoff, in our DFT code, 2 runs (106 atoms): 291 to 296 s each on one H100.", "relaxations at each charge, in r²SCAN at the searches' cutoff, in our DFT code, 10 runs (106 atoms): 643 to 1,261 s each on 4 vCPUs (AMD EPYC 9755).", "relaxations of the film with the guest taken out, in r²SCAN at the searches' cutoff, in our DFT code, 6 runs (105 atoms): 138 to 573 s each on 4 vCPUs (AMD EPYC 9755).", "single points in r²SCAN, with the search for lower states, in our DFT code, 6 runs (105 atoms): 57 to 210 s each on 8 vCPUs (AMD EPYC 9755).", "single points in r²SCAN, then r²SCAN+rVV10, then PBEsol, with the search for lower states, in our DFT code, 12 runs (105 to 106 atoms): 49 to 347 s each on 8 vCPUs (AMD EPYC, AMD EPYC 9755, Intel Xeon).", "single points in HSE06, then DD-PBE0, with the search for lower states, in our DFT code, 2 runs (105 atoms): 14 to 19 s each on one H200.", "single points in HSE06, then DD-PBE0, with the search for lower states, in our DFT code, 10 runs (106 atoms): 27 to 36 s each on one H100.", "the free atom in r²SCAN, in our DFT code (1 atoms): 24 s on 8 vCPUs (AMD EPYC).", "the free atom in r²SCAN+rVV10, in our DFT code (1 atoms): 32 s on 8 vCPUs (AMD EPYC).", "the free atom in PBEsol, in our DFT code (1 atoms): 15 s on 8 vCPUs (AMD EPYC).", "the free atom in HSE06, in our DFT code (1 atoms): 23 s on 8 vCPUs (AMD EPYC).", "the free atom in DD-PBE0, in our DFT code (1 atoms): 27 s on 8 vCPUs (AMD EPYC).", "the guest's own crystal, relaxed in r²SCAN, in our DFT code (1 atoms): 11 s on 8 vCPUs (AMD EPYC).", "the guest's own crystal, relaxed in r²SCAN+rVV10, in our DFT code (1 atoms): 14 s on 8 vCPUs (AMD EPYC).", "the guest's own crystal, relaxed in PBEsol, in our DFT code (1 atoms): 8 s on 8 vCPUs (AMD EPYC)."]}